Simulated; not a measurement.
{"formula": "MgNbPd6", "space_group": "P4/mmm", "property": "relaxed structure and formation energy", "method": {"name": "r²SCAN", "program": "dft", "known_error": "On alloys and other crystals with few anions or none in our tests, it missed measured formation enthalpies by 0.05 eV per atom and volumes by 1.5% on average. Its competing phases and elements may have used one too. Put on one zero, their energies agreed within 0.13 meV per atom in nine of ten, but about one magnetic run in fifty ended in another state."}, "notes": ["A learned potential took the relaxation's first steps, and DFT finished it. No distortion of lower symmetry was looked for, except any that an order of spins or orbitals brings, so the crystal may be unstable against one.", "The hull is built from a list of measured and predicted phases of these elements, in the same method. Most of those were relaxed by a learned potential and then loosely by DFT, which in a few left the potential's cell as it was.", "In our tests the cohesive energies of 22 transition metals missed by 0.4 eV per atom on average, and a compound carries its elements' errors in proportion.", "The states at the Fermi level are averaged over about 0.1 eV.", "A label such as Pd1 counts that element's sites, in the structure's order.", "The formation energy is relative to hcp Mg, bcc Nb and fcc Pd (ferromagnetic in r²SCAN, unlike the real metal; the moments lower that metal by about 10 meV per Pd atom)."], "values": {"formation_energy_eV_per_atom": -0.519, "energy_above_hull_meV_per_atom": 0, "cohesive_energy_eV_per_atom": 4.61, "band_gap_eV": 0.0, "states_at_fermi_level_per_eV_per_atom": 0.36, "unenhanced_sommerfeld_coefficient_mJ_per_K2_per_mol_of_atoms": 0.85, "density_g_per_cm3": 10.31, "volume_Å3_per_atom": 15.22, "magnetic_order": "none", "dimensions_of_bonding": 3, "is_polar": false, "nearest_neighbours_Å": {"Nb–Pd": 2.74, "Pd–Pd": 2.74, "Mg–Pd": 2.79}, "neighbours": {"Mg": "12 Pd (4 at 2.79 and 8 at 2.81 Å) [cuboctahedron]", "Nb": "12 Pd (8 at 2.74 and 4 at 2.79 Å) [cuboctahedron]", "Pd1": "4 Mg at 2.79 Å and 8 Pd at 2.81 Å [cuboctahedron]", "Pd2": "8 Pd at 2.74 Å and 4 Nb at 2.79 Å [cuboctahedron]", "Pd3": "2 Nb at 2.74 Å, 8 Pd (2 at 2.74, 4 at 2.79 and 2 at 2.81 Å) and 2 Mg at 2.81 Å [cuboctahedron]"}, "shortest_distances_of_other_pairs_Å": {"Mg–Nb": 3.91, "Mg–Mg": 3.94, "Nb–Nb": 3.94}, "lowest_mixture_of_other_formulas": [{"formula": "MgPd2", "space_group": "Pnma", "share_of_atoms": 0.375, "formation_energy_eV_per_atom": -0.587, "structure_is_from": "the Materials Project"}, {"formula": "NbPd5", "space_group": "Cmmm", "share_of_atoms": 0.375, "formation_energy_eV_per_atom": -0.357, "structure_is_from": "Alexandria"}, {"formula": "NbPd3", "space_group": "Pmmn", "share_of_atoms": 0.25, "formation_energy_eV_per_atom": -0.442, "structure_is_from": "the Materials Project"}], "energy_above_that_mixture_meV_per_atom": -54}, "structure": {"cell": {"a": 3.944, "c": 7.827}, "sites": [["Mg", "1a", 0, 0, 0], ["Nb", "1b", 0, 0, 0.5], ["Pd", "1c", 0.5, 0.5, 0], ["Pd", "1d", 0.5, 0.5, 0.5], ["Pd", "4i", 0, 0.5, 0.2564]], "relaxed_in": "r²SCAN", "before_relaxation": {"source": "a calculated one from the Open Quantum Materials Database", "space_group": "P4/mmm", "cell": {"a": 3.966, "c": 7.879}, "sites": [["Mg", "1a", 0, 0, 0], ["Nb", "1b", 0, 0, 0.5], ["Pd", "1c", 0.5, 0.5, 0], ["Pd", "1d", 0.5, 0.5, 0.5], ["Pd", "4i", 0, 0.5, 0.2556]]}}, "notes_on_the_results": {"notes": ["Another structure of this formula, one built by analogy with a form of MgPd₆Sb, in space group P4/mmm too, lies 5 meV per atom below the crystal, which counts as a tie, and has nearly the same volume.", "The relaxed crystal is itself among the listed phases, one from OQMD.", "No lower state came from starting with parallel or opposed spins."]}, "run_times": {"relaxation_and_ground_state": ["The learned potential PET-MAD, first guess at the structure, which DFT may not use (8 atoms): 17 s on 4 vCPUs (AMD EPYC).", "r²SCAN single point, 11 runs: from 8 s (8 atoms, 294 k-points, light settings) to 27 s (16 atoms, 196 k-points, spin-polarised, light settings) on 4 vCPUs (AMD EPYC), summing to 2.9 min.", "r²SCAN single point (16 atoms, 150 k-points, spin-polarised, light settings): 11 s on 16 vCPUs (AMD EPYC).", "r²SCAN relaxation (8 atoms, 294 k-points, 6 steps): 14 s on 4 vCPUs (AMD EPYC).", "r²SCAN single point with band energies (8 atoms, 384 k-points, bands at 186 k-points): 19 s on 4 vCPUs (AMD EPYC).", "Together these used 18 vCPU-minutes."]}}